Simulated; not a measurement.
{"molecule": "CoCp(PF3)", "what": "How (cyclopentadienyl)(trifluorophosphine)cobalt ionises, takes up an electron and breaks into ions, in the gas", "formula": "C5H5CoF3P", "ligands": {"Cp": "cyclopentadienyl", "PF3": "trifluorophosphine"}, "about": "Each species is calculated as one molecule in vacuum, in its lowest form found. Molecules are chosen to fill series, and some have never been made.", "series": ["The ions of MCp(PF3), in the gas", "The ions of CoCpL (L neutral), in the gas", "Ions by the loss of Cp from MCp(PF3), in the gas", "Ions by the loss of Cp from CoCpL (L neutral), in the gas", "Ions by the loss of PF3 from MCp(PF3), in the gas", "Ions by the loss of L from CoCpL (L neutral), in the gas"], "method": {"program": "PySCF 2.15.1, with density fitting. Our own code converges most of its orbitals, by direct minimisation, moves the atoms, and does some of its sums in a faster order.", "structures": "Relaxed in ωB97X-D3(BJ) and def2-TZVP (def2-SVP on C and H past 12 atoms), with core potentials beyond Kr, and with diffuse s and p functions for an anion. Differences of its forces gave the harmonic vibrations. Hirshfeld's charges and spins rest on spherical, spin-restricted Hartree–Fock atoms in their ground configurations, with fractional fillings.", "search": "A neutral's shapes, conformers and spins were searched with the learned potential OrbMol-v2, and then with DFT. Each ion was relaxed in its likely spins, first in def2-SVP, from the neutral's structure, from forms that the potential proposed and, with up to 8 atoms, from stretched and bent ones. It's the lowest form that any start reached, even if its bonds changed. Other isomers weren't searched for, and may lie lower.", "energies": "Differences of single points on those structures, with all electrons and scalar relativity (X2C), in x2c-TZVPPall with diffuse s, p and d functions (on H, x2c-TZVPall with a diffuse s). Each electronic state is the lowest found in ωB97X-D3(BJ), and the other methods start from it. Open shells are unrestricted, and so is a singlet where that was found to lower it. The main method is ωB97M-V, whose VV10 term is added after convergence, and B2GP-PLYP is a double hybrid. Each species has the spin that is lowest in ωB97M-V, unless all three other functionals put another lower. PBE0, and r²SCAN more so, tend to spread a hole or an extra electron too widely, which makes such ions too stable. An anion counts only if it holds its electron, in ωB97M-V and at its own structure, since the energy of one that doesn't depends on the basis.", "shared_terms": "Every method's value includes the same spin–orbit shift, from two-component X2C with Boettger's screening, in a split-valence basis, with 30% exact and 70% non-collinear Slater exchange, whose spin part is scaled where a transition metal's spin would otherwise change. In tests that scaling itself lowered a state by up to 0.14 eV (2% of an ionisation energy), and which states had it isn't recorded. The shift can also miss much of a degenerate level's lowering, which matters most in small radicals of heavy metals. Adiabatic values and thresholds are for 0 K, with the same unscaled zero-point energies. Vertical ones have none. An affinity is positive where the anion lies below the neutral.", "neutrals_whose_search_was_refined_in_PBE0-D3(BJ)_in_dft": ["CoCp(PF3)", "Cp", "CoCp", "PF3"]}, "checks_against_measurements": ["On 24 measured vertical ionisation energies of transition metals' compounds (d⁰ and d¹⁰ halides and oxides, metallocenes and two carbonyls), ωB97M-V is off by a mean of 0.22 eV (2.3%), which passes the limit of 5% that was set beforehand, as do its trends. It had no case like this one, so this counts as unchecked.", "On 23 measured adiabatic ionisation energies of transition metals' compounds (small oxides, carbonyls, Cp compounds and three monofluorides), ωB97M-V is off by a mean of 0.22 eV (2.9%), which passes the limit of 5% that was set beforehand, as do its trends. It had no case like this one, so this counts as unchecked.", "On 36 measured adiabatic electron affinities of transition metals' compounds (mostly oxides and carbonyls, with only two halides), ωB97M-V is off by a mean of 0.20 eV (9.8%), which passes the limit of 12% that was set beforehand, as do its trends. It had no case like this one, so this counts as unchecked.", "On 14 measured vertical detachment energies (two thirds of them of metal halides' closed-shell anions), ωB97M-V is off by a mean of 0.13 eV (2.7%), but that is too few to judge. It gave no value for 1 more. Its mean signed error is -2.0%, and its largest is 0.22 eV. Its differences between related molecules are 17% off, and 5 of the 5 that are clearly not zero have the right sign. The other methods' mean errors are PBE0-D3(BJ) 11.1% on 14, r²SCAN-D4 15.0% on 14, B2GP-PLYP-D3(BJ) 5.4% on 14, CCSD(T) 1.2% on 14.", "On 16 measured thresholds of dissociative ionisation (of halomethanes, three hydrides and three carbonyls), ωB97M-V is off by a mean of 0.25 eV (2.1%), which passes the limit of 3% that was set beforehand, as do its trends. It had no case like this one, so this counts as unchecked.", "Vertical affinities and the other thresholds have no check of their own."], "check_of_the_search": "120 of these molecules, of up to 25 atoms, were drawn at random and calculated again from other starts, with twice the search. Of 63 main-group ones, 59 kept their ionisation energies and adiabatic affinity within 0.05 eV (about 0.5% of an ionisation energy), and in 1 a value changed by over 0.2 eV or only one search found the ion. Of 57 with a transition metal, 54 kept their ionisation energies and adiabatic affinity within 0.05 eV (about 0.5% of an ionisation energy), and in none a value changed by over 0.2 eV or only one search found the ion.", "check_in_a_second_code": "Psi4 1.11 repeated ωB97M-V's single points for 56 small molecules drawn at random, from its own first guess and with no search for the electronic state. Of 99 adiabatic ionisation energies and affinities, 88 agree within 0.02 eV (about 0.2% of an ionisation energy, or 1% of an affinity), and 9 differ by over 0.1 eV. In 8 of those Psi4's total energies are the higher, as they would be if it stopped in a higher state. The median difference is 0.3 meV. ", "doubts": ["Some of these results are doubtful; see the notes after them."], "ionisation": {"vertical_ionisation_energy": {"eV": {"ωB97M-V": 7.6, "PBE0-D3(BJ)": 7.51, "r²SCAN-D4": 7.59, "B2GP-PLYP-D3(BJ)": 8.14}, "agreement": "They agree on its sign, and span 0.63 eV (8% of ωB97M-V's).", "of_which_eV": {"spin–orbit": 0.0}}, "adiabatic_ionisation_energy": {"eV": {"ωB97M-V": 7.2, "PBE0-D3(BJ)": 7.15, "r²SCAN-D4": 7.4, "B2GP-PLYP-D3(BJ)": 7.75}, "agreement": "They agree on its sign, and span 0.60 eV (8% of ωB97M-V's).", "of_which_eV": {"zero-point": 0.01, "spin–orbit": 0.0}}, "the_ion's_relaxation_from_the_neutral's_structure_in_ωB97M-V_eV": -0.41, "the_orbital_that_is_emptied_in_ωB97M-V": {"percent_on": {"Co 3d": 93, "C 2p": 4}, "rms_radius_Å": 0.9, "without_that_electron_it_is_a": "quartet"}}, "attachment": {"vertical_electron_affinity": {"eV": {"ωB97M-V": 0.45, "PBE0-D3(BJ)": 0.41, "r²SCAN-D4": 0.66, "B2GP-PLYP-D3(BJ)": 0.06}, "agreement": "They agree on its sign, and span 0.60 eV (133% of ωB97M-V's).", "of_which_eV": {"spin–orbit": 0.0}}, "adiabatic_electron_affinity": {"eV": {"ωB97M-V": 1.12, "PBE0-D3(BJ)": 1.03, "r²SCAN-D4": 1.25, "B2GP-PLYP-D3(BJ)": 0.69}, "agreement": "They agree on its sign, and span 0.56 eV (50% of ωB97M-V's).", "of_which_eV": {"zero-point": 0.07, "spin–orbit": 0.0}}, "anion's_vertical_detachment_energy": {"eV": {"ωB97M-V": 1.92, "PBE0-D3(BJ)": 1.83, "r²SCAN-D4": 2.02, "B2GP-PLYP-D3(BJ)": 1.45}, "agreement": "They agree on its sign, and span 0.57 eV (30% of ωB97M-V's).", "of_which_eV": {"spin–orbit": 0.0}}, "the_ion's_relaxation_from_the_neutral's_structure_in_ωB97M-V_eV": -0.6, "the_extra_electron's_orbital_in_the_relaxed_anion_in_ωB97M-V": {"percent_on": {"Co 3d": 73, "Co 4s": 15}, "rms_radius_Å": 1.3, "without_that_electron_it_is_a": "triplet"}}, "breaking": {"a_threshold_is": "The least energy that an electron has to bring, for two parts at rest in their lowest forms. An ion can appear later than that, since no barrier or rate of breaking is calculated, and attachment happens only at the molecule's resonances, which aren't calculated either. A negative threshold means that the step gives out energy. To break a bond into neutrals or an ion pair, an electron usually has to excite the molecule first, which can take several eV more than the energy given. Only the breaks that are listed were calculated, and another, such as one within a ligand or the loss of H2 or HX, may need less.", "breaks": [{"parts": [{"species": "Co(PF3)", "name": "(trifluorophosphine)cobalt", "spins": {"Co(PF3)": "doublet"}, "notes": ["Its ions weren't calculated here."]}, {"species": "Cp", "name": "cyclopentadienyl radical", "spins": {"Cp": "doublet", "Cp⁺": "triplet", "Cp⁻": "singlet"}, "in_ωB97M-V_eV": {"adiabatic ionisation energy": 8.32, "adiabatic electron affinity": 1.78}}], "thresholds": [{"bond dissociation energy at 0 K": "CoCp(PF3) → Co(PF3) + Cp", "eV": {"ωB97M-V": 4.0, "PBE0-D3(BJ)": 4.05, "r²SCAN-D4": 4.07, "B2GP-PLYP-D3(BJ)": 3.5}, "agreement": "They agree on its sign, and span 0.57 eV (14% of ωB97M-V's).", "of_which_eV": {"zero-point": -0.18, "spin–orbit": 0.0}}, {"dissociative ionisation": "e⁻ + CoCp(PF3) → Co(PF3) + Cp⁺ + 2 e⁻", "eV": {"ωB97M-V": 12.32, "PBE0-D3(BJ)": 12.3, "r²SCAN-D4": 12.27, "B2GP-PLYP-D3(BJ)": 11.68}, "agreement": "They agree on its sign, and span 0.64 eV (5% of ωB97M-V's).", "of_which_eV": {"zero-point": -0.1, "spin–orbit": 0.0}, "dissociation_energy_of_CoCp(PF3)⁺_into_these_in_ωB97M-V_eV": 5.11}, {"dissociative attachment": "e⁻ + CoCp(PF3) → Co(PF3) + Cp⁻", "eV": {"ωB97M-V": 2.22, "PBE0-D3(BJ)": 2.32, "r²SCAN-D4": 2.39, "B2GP-PLYP-D3(BJ)": 1.66}, "agreement": "They agree on its sign, and span 0.73 eV (33% of ωB97M-V's).", "of_which_eV": {"zero-point": -0.17, "spin–orbit": 0.0}, "dissociation_energy_of_CoCp(PF3)⁻_into_these_in_ωB97M-V_eV": 3.34}]}, {"parts": [{"species": "CoCp", "name": "(cyclopentadienyl)cobalt", "spins": {"CoCp": "triplet", "CoCp⁺": "quartet", "CoCp⁻": "quartet"}, "in_ωB97M-V_eV": {"adiabatic ionisation energy": 6.74, "adiabatic electron affinity": 0.65}}, {"species": "PF3", "name": "phosphorus trifluoride", "spins": {"PF3": "singlet", "PF3⁺": "doublet", "PF3⁻": "doublet"}, "in_ωB97M-V_eV": {"adiabatic ionisation energy": 11.4, "adiabatic electron affinity": -0.36}}], "thresholds": [{"bond dissociation energy at 0 K": "CoCp(PF3) → CoCp + PF3", "eV": {"ωB97M-V": 1.67, "PBE0-D3(BJ)": 1.9, "r²SCAN-D4": 2.31, "B2GP-PLYP-D3(BJ)": 2.02}, "agreement": "They agree on its sign, and span 0.64 eV (38% of ωB97M-V's).", "of_which_eV": {"zero-point": -0.12, "spin–orbit": 0.0}}, {"dissociative ionisation": "e⁻ + CoCp(PF3) → CoCp⁺ + PF3 + 2 e⁻", "eV": {"ωB97M-V": 8.4, "PBE0-D3(BJ)": 8.54, "r²SCAN-D4": 9.03, "B2GP-PLYP-D3(BJ)": 9.08}, "agreement": "They agree on its sign, and span 0.68 eV (8% of ωB97M-V's).", "of_which_eV": {"zero-point": -0.07, "spin–orbit": -0.01}, "dissociation_energy_of_CoCp(PF3)⁺_into_these_in_ωB97M-V_eV": 1.2}, {"dissociative ionisation": "e⁻ + CoCp(PF3) → CoCp + PF3⁺ + 2 e⁻", "eV": {"ωB97M-V": 13.07, "PBE0-D3(BJ)": 13.08, "r²SCAN-D4": 13.33, "B2GP-PLYP-D3(BJ)": 13.27}, "agreement": "They agree on its sign, and span 0.26 eV (2% of ωB97M-V's).", "of_which_eV": {"zero-point": -0.09, "spin–orbit": 0.0}, "dissociation_energy_of_CoCp(PF3)⁺_into_these_in_ωB97M-V_eV": 5.86}, {"dissociative attachment": "e⁻ + CoCp(PF3) → CoCp⁻ + PF3", "eV": {"ωB97M-V": 1.02, "PBE0-D3(BJ)": 1.09, "r²SCAN-D4": 1.31, "B2GP-PLYP-D3(BJ)": 1.24}, "agreement": "They agree on its sign, and span 0.29 eV (28% of ωB97M-V's).", "of_which_eV": {"zero-point": -0.18, "spin–orbit": 0.0}, "dissociation_energy_of_CoCp(PF3)⁻_into_these_in_ωB97M-V_eV": 2.14}, {"dissociative attachment": "e⁻ + CoCp(PF3) → CoCp + PF3⁻", "eV": {"ωB97M-V": 2.03, "PBE0-D3(BJ)": 2.1, "r²SCAN-D4": 2.48, "B2GP-PLYP-D3(BJ)": 2.36}, "agreement": "They agree on its sign, and span 0.45 eV (22% of ωB97M-V's).", "of_which_eV": {"zero-point": -0.21, "spin–orbit": 0.0}, "dissociation_energy_of_CoCp(PF3)⁻_into_these_in_ωB97M-V_eV": 3.15}, {"ion pair": "e⁻ + CoCp(PF3) → CoCp⁺ + PF3⁻ + e⁻", "eV": {"ωB97M-V": 8.77, "PBE0-D3(BJ)": 8.74, "r²SCAN-D4": 9.2, "B2GP-PLYP-D3(BJ)": 9.42}, "agreement": "They agree on its sign, and span 0.68 eV (8% of ωB97M-V's).", "of_which_eV": {"zero-point": -0.16, "spin–orbit": -0.01}}]}], "notes": ["Some or all of the channels that give an ion of Co(PF3) are missing here, and they may need much less than those given."]}, "structures": [{"species": "CoCp(PF3)", "spin": "triplet", "⟨S²⟩_in_ωB97M-V": 2.03, "spins_relaxed": ["singlet", "triplet"], "in_ωB97X-D3(BJ)": {"parts": [{"part": "Co", "count": 1, "Hirshfeld_charge_e": 0.08, "Hirshfeld_spin": 1.86}, {"part": "Cp", "count": 1, "distances_Å": {"Co–C": [2.116, 2.151, 2.152, 2.204, 2.204]}, "Hirshfeld_charge_e": -0.11, "Hirshfeld_spin": 0.14}, {"part": "PF3", "count": 1, "distances_Å": {"Co–P": 2.085}, "Hirshfeld_charge_e": 0.02, "Hirshfeld_spin": 0.0}], "angles_degrees": {"Cp–Co–P": [135]}, "zero_point_energy_eV": 2.594, "atoms_Å": "Co 0.000 0.000 0.000; C 2.147 -0.233 -0.442; C 1.937 0.749 0.562; C 1.289 0.121 1.674; C 1.111 -1.261 1.343; C 1.635 -1.477 0.041; H 2.618 -0.068 -1.411; H 2.228 1.799 0.500; H 1.037 0.593 2.623; H 0.657 -2.019 1.983; H 1.651 -2.426 -0.494; F -0.161 -1.038 -2.904; P -0.993 -0.292 -1.810; F -2.299 -1.156 -1.913; F -1.480 0.909 -2.695"}}, {"species": "CoCp(PF3)⁺", "spin": "quartet", "⟨S²⟩_in_ωB97M-V": 3.77, "spins_relaxed": ["doublet", "quartet"], "electronic_energies_of_other_low_spins_over_this_one_eV": {"doublet": {"ωB97M-V": 0.19, "PBE0-D3(BJ)": 0.27, "r²SCAN-D4": -0.04, "B2GP-PLYP-D3(BJ)": 0.1, "note": "This is a mixture of spins (⟨S²⟩ is 0.93 in ωB97M-V), so the pure doublet's gap may differ much."}}, "starts_relaxed": {"by the learned potential": 44, "by DFT": 6}, "in_ωB97X-D3(BJ)": {"parts": [{"part": "Co", "count": 1, "Hirshfeld_charge_e": 0.38, "Hirshfeld_spin": 2.52}, {"part": "Cp", "count": 1, "distances_Å": {"Co–C": [2.115, 2.123, 2.182, 2.194, 2.239]}, "Hirshfeld_charge_e": 0.28, "Hirshfeld_spin": 0.42}, {"part": "PF3", "count": 1, "distances_Å": {"Co–P": 2.308}, "Hirshfeld_charge_e": 0.35, "Hirshfeld_spin": 0.06}], "angles_degrees": {"Cp–Co–P": [137]}, "zero_point_energy_eV": 2.604, "atoms_Å": "Co 0.000 0.000 0.000; C 2.122 -0.306 -0.647; C 2.023 0.822 0.214; C 1.486 0.384 1.466; C 1.246 -1.023 1.370; C 1.635 -1.443 0.057; H 2.493 -0.298 -1.673; H 2.312 1.845 -0.034; H 1.321 1.005 2.348; H 0.868 -1.666 2.166; H 1.581 -2.461 -0.331; F -0.365 -0.144 -3.226; P -1.177 0.217 -1.974; F -2.432 -0.648 -2.149; F -1.692 1.621 -2.321"}}, {"species": "CoCp(PF3)⁻", "spin": "doublet", "⟨S²⟩_in_ωB97M-V": 0.83, "spins_relaxed": ["doublet", "quartet"], "starts_relaxed": {"by the learned potential": 40, "by DFT": 6}, "in_ωB97X-D3(BJ)": {"parts": [{"part": "Co", "count": 1, "Hirshfeld_charge_e": -0.12, "Hirshfeld_spin": 1.18}, {"part": "Cp", "count": 1, "distances_Å": {"Co–C": [2.18, 2.224, 2.227, 2.306, 2.308]}, "Hirshfeld_charge_e": -0.44, "Hirshfeld_spin": 0.03}, {"part": "PF3", "count": 1, "distances_Å": {"Co–P": 1.935}, "Hirshfeld_charge_e": -0.44, "Hirshfeld_spin": -0.21}], "angles_degrees": {"Cp–Co–P": [173]}, "zero_point_energy_eV": 2.524, "atoms_Å": "Co 0.000 0.000 0.000; C 2.293 -0.060 0.258; C 1.715 1.009 1.000; C 0.826 0.447 1.967; C 0.855 -0.973 1.808; C 1.762 -1.280 0.755; H 3.001 0.042 -0.566; H 1.929 2.070 0.863; H 0.259 0.999 2.718; H 0.294 -1.698 2.400; H 1.994 -2.279 0.380; F -1.215 -0.601 -2.823; P -1.389 0.052 -1.345; F -2.864 -0.606 -1.159; F -2.010 1.423 -1.958"}}], "notes_on_the_results": {"doubts": ["The methods disagree on the spin of CoCp(PF3)⁺: the doublet is lower in r²SCAN-D4, by up to 0.04 eV. The relaxed CoCp(PF3)⁺ is taken as the quartet in every method.", "In the reference determinant of B2GP-PLYP-D3(BJ), CoCp(PF3)⁻ is a mixture of spins (⟨S²⟩ is 1.66, against 0.75 for a pure doublet), which makes B2GP-PLYP-D3(BJ) less sure.", "In ωB97M-V, Co(PF3) is a mixture of spins (⟨S²⟩ is 0.93, against 0.75 for a pure doublet), and no energy is corrected for that.", "CoCp⁻ keeps 1 imaginary mode, of up to 175i cm⁻¹, which pushing the atoms that way didn't remove.", "In ωB97M-V, CoCp(PF3)⁻ at the neutral's structure is a mixture of spins (⟨S²⟩ is 0.90, against 0.75 for a pure doublet), and no energy is corrected for that.", "In B2GP-PLYP-D3(BJ), CoCp(PF3)⁻ at the neutral's structure slid away from the electronic state that it started in."]}, "run_times": ["ωB97X-D3(BJ) relaxations of a neutral species, with its vibrations, and its single points in four functionals and with spin–orbit coupling, and its ions at that structure, its Hartree–Fock orbitals and its dipole in small fields, in PySCF, 2 runs (11 to 15 atoms): 2,762 to 3,875 s each on 8 vCPUs (AMD EPYC, Intel Xeon).", "search over the ions' shapes, conformers and spins, with the learned potential OrbMol-v2, 4 runs (4 to 15 atoms): 19 to 100 s each on 4 vCPUs (AMD EPYC).", "ωB97X-D3(BJ) relaxations of a cation, with its vibrations, and its single points in four functionals and with spin–orbit coupling, in PySCF, 2 runs (11 to 15 atoms): 2,150 to 3,415 s each on 8 vCPUs (AMD EPYC, Intel Xeon).", "ωB97X-D3(BJ) relaxations of an anion, with its vibrations, and its single points in four functionals and with spin–orbit coupling, in PySCF, 2 runs (11 to 15 atoms): 4,037 to 4,052 s each on 8 vCPUs (AMD EPYC, Intel Xeon).", "search over shapes, conformers and spins, with the learned potential OrbMol-v2 (5 atoms): 28 s on 4 vCPUs (AMD EPYC).", "ωB97X-D3(BJ) relaxations of a neutral species, with its vibrations, and its single points in four functionals and with spin–orbit coupling, in PySCF (5 atoms): 684 s on 4 vCPUs (AMD EPYC).", "ωB97X-D3(BJ) relaxations of a neutral species, with its vibrations, and its single points in four functionals and with spin–orbit coupling, and its ions at that structure, its Hartree–Fock orbitals and its dipole in small fields, in PySCF, 2 runs (4 to 10 atoms): 63 to 519 s each on 4 vCPUs (AMD EPYC).", "ωB97X-D3(BJ) relaxations of a cation, with its vibrations, and its single points in four functionals and with spin–orbit coupling, in PySCF, 2 runs (4 to 10 atoms): 135 to 537 s each on 4 vCPUs (AMD EPYC).", "ωB97X-D3(BJ) relaxations of an anion, with its vibrations, and its single points in four functionals and with spin–orbit coupling, in PySCF, 2 runs (4 to 10 atoms): 226 to 441 s each on 4 vCPUs (AMD EPYC)."]}